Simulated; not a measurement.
{"formula": "YMg2Cu2", "space_group": "I4/mmm", "property": "electric field gradients and quadrupole couplings", "method": {"name": "r²SCAN", "program": "dft", "known_error": "In our tests on 74 crystals, 83 quadrupole couplings of various elements lay typically 10% from the measured ones, and within 25% four times in five, though small ones can be far off."}, "notes": ["The gradients are for atoms at rest. Vzz is the tensor's principal value of largest size. A coupling is the size of eQVzz/h, for the isotope's tabulated quadrupole moment Q (Stone, IAEA, INDC(NDS)-0833, 2021)."], "caution": "Some of these results are doubtful; see the notes after them.", "values": {"sites": {"Y": {"Vzz_1e21_V_per_m2": 4.96, "asymmetry": 0.0}, "Mg": {"Vzz_1e21_V_per_m2": -0.83, "asymmetry": 0.0, "isotope": "25Mg", "quadrupole_coupling_size_MHz": 4.0, "highest_NQR_line_MHz": 1.2}, "Cu": {"Vzz_1e21_V_per_m2": -2.55, "asymmetry": 0.0, "Vzz_axis": "along c (towards a neighbouring Cu)", "isotope": "63Cu", "quadrupole_coupling_size_MHz": 13.6, "highest_NQR_line_MHz": 6.79}}}, "structure": {"cell": {"a": 4.054, "c": 11.839}, "sites": [["Y", "2a", 0, 0, 0], ["Mg", "4d", 0, 0.5, 0.25], ["Cu", "4e", 0, 0, 0.4001]], "relaxed_in": "r²SCAN", "starting_structure": "a calculated one from the Open Quantum Materials Database"}, "ground_state": {"method": "r²SCAN", "program": "dft", "energy_above_hull_meV_per_atom": 54, "magnetic_order": "none"}, "notes_on_the_results": {"notes": ["By Löwdin's projections, Cu's d orbitals hold 9.79 electrons, and dxy + dx²−y² − (dxz + dyz)/2 − dz² is 0.00, with z along the axis of Vzz. These counts move charge from anions to cations, so they compare only between sites with like neighbours, and to about 0.03 electron. A positive imbalance makes Vzz more positive, but uneven p orbitals, which aren't counted, often outweigh it.", "At Y and Mg, a coarser mesh of k-points may change the gradient by up to a quarter, or by 0.04 × 10²¹ V/m² where it is small."]}, "run_times": {"this_property": ["r²SCAN single point with electric field gradients, 2 runs (5 atoms): 15 s (1,944 k-points) and 25 s (4,000 k-points) on 4 vCPUs (AMD EPYC).", "r²SCAN single point (5 atoms, 864 k-points): 13 s on 4 vCPUs (AMD EPYC).", "Together these used 3.5 vCPU-minutes."]}}